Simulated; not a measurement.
{"formula": "PdZn2", "space_group": "C2/c", "property": "plasma frequency and Fermi velocity", "method": {"name": "r²SCAN", "program": "Our DFT code and BoltzTraP2 26.3.1", "known_error": "In our tests on 28 metals, its plasma frequencies missed the measured ones by 13% in the median and were mostly too high, most of all in the magnets Fe and FeSn, at 1.7 and 2.6 times the measured."}, "notes": ["BoltzTraP2 interpolated the bands from 1791 irreducible k-points. The sums over the Fermi surface are at 300 K, without spin–orbit coupling. The plasma frequency is Drude's, unscreened. All electrons are taken to have one mean free path λ, which isn't calculated. Correlations that make electrons heavier are left out."], "values": {"plasma_frequency_eV": 6.53, "rms_fermi_velocity_1e5_m_per_s": 9.18, "resistivity_times_mean_free_path_1e-16_ohm_m2": 11.9, "lowest_plasma_frequency_eV": 4.99, "highest_plasma_frequency_eV": 7.28, "resistivity_times_mean_free_path_along_best_axis_1e-16_ohm_m2": 10.2, "resistivity_times_mean_free_path_along_worst_axis_1e-16_ohm_m2": 17.3}, "structure": {"cell": {"a": 7.919, "b": 4.741, "c": 5.888, "beta": 130.59}, "sites": [["Pd", "4e", 0, 0.1211, 0.25], ["Zn", "8f", 0.1677, 0.3792, 0.7492]], "relaxed_in": "r²SCAN", "starting_structure": "a calculated one from the Alexandria database"}, "ground_state": {"method": "r²SCAN", "program": "our DFT code", "energy_above_hull_meV_per_atom": 6, "magnetic_order": "none"}, "repeats": [{"of": "a sum over the Fermi surface", "report": ["Fermi surface at 300 K, on the structure that our DFT code relaxed, by BoltzTraP2 on VASP's bands in r²SCAN without spin–orbit coupling.", "The plasma frequency is 7.28 eV along b, 7.07 at 8° from a and 4.98 at 8° from the normal to the ab plane, with a root mean square of 6.53. The root-mean-square velocity is 9.18 × 10⁵ m/s. On its own k-mesh and at 300 K, this sum has 0.27 states per eV and atom at the Fermi level.", "With one mean free path for all electrons, the resistivity times that path is 10.2 × 10⁻¹⁶ Ω m² at 15° from a, 10.5 along b and 17.3 at 15° from the normal to the ab plane, with a harmonic mean of 11.9.", "Each run chooses its own uniform k-mesh, which here has 6,800 points, so part of any difference from another run may be the mesh's."], "run_times": {"this_calculation": ["BoltzTraP2, band interpolation and Boltzmann transport, 3 runs (6 atoms, 4 bands): from 7 s (242 irreducible k-points) to 25 s (1,791 irreducible k-points) on 4 vCPUs (AMD EPYC), summing to 40 s."]}}], "notes_on_the_results": {"notes": ["The plasma frequency is 7.28 eV along b, 7.08 at 8° from a and 4.99 at 8° from the normal to the ab plane, with a root mean square of 6.53. On their own k-mesh, these sums have 0.27 states per eV and atom at the Fermi level.", "The resistivity times λ is 10.2 × 10⁻¹⁶ Ω m² at 15° from a, 10.5 along b and 17.3 at 15° from the normal to the ab plane, with a harmonic mean of 11.9."]}, "run_times": {"this_property": ["Our DFT code, r²SCAN single point with band energies (6 atoms, 567 k-points, bands at 242 k-points): 18 s on 4 vCPUs (AMD EPYC).", "Our DFT code, r²SCAN single point with band energies, 4 runs (6 atoms, 567 k-points): from 8 s (bands at 320 k-points) to 20 s (bands at 1,791 k-points) on 16 vCPUs, summing to 46 s.", "BoltzTraP2, band interpolation and Boltzmann transport, 3 runs (6 atoms, 4 bands): from 9 s (242 irreducible k-points) to 19 s (1,791 irreducible k-points) on 4 vCPUs (AMD EPYC), summing to 37 s.", "Together these used 16 vCPU-minutes."]}}